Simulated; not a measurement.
{"step": "Ta(N(CH3)2)2(NH2)* → Ta(N(CH3)2)(NH2)* + N(CH3)2*", "face": "ε-TaN(10-11)", "about": "Part of a network of reactions for the thermal atomic layer deposition of TaN on itself. The slab was cut from the crystal at rev-vdW-DF2's lattice (a = 5.210, c = 2.913 Å), and is 9.2 Å thick, with its lowest 58% of atoms held and N outermost. In rev-vdW-DF2 it had the lowest surface energy of 12 endings with the film's own formula, of 4 low-index faces that aren't polar, each in its smallest cell. In rev-vdW-DF2's tests of this slab with Cl, CO and an adatom, a finer k-mesh than the energies' moved an energy of adsorption by up to 0.02 eV (0.7%), a wider cell (where the site was the same) by 0.006 eV (0.3%), and more held layers by 0.03 eV (1.1%), where the percentages are of those energies' mean size. Vibrations are taken on a rigid slab, so by the reduced mass the stretch of a bond to one of its N, other than H's, can be a quarter or more too low. The film is taken to be this form of the crystal, though it may grow in another, or be amorphous.", "method": "Plane-wave PAW DFT in our DFT code. rev-vdW-DF2 made the structures and vibrations, from starts that learned potentials proposed, and r²SCAN+rVV10, optB88-vdW and RPBE are single points on those structures. optB88-vdW is close kin to rev-vdW-DF2, so their agreement shows little, and RPBE has no dispersion, so it binds large fragments too weakly. A star marks what is adsorbed. Each fragment is alone in its cell on a clean face, where a film that grows is crowded and rough. Energies are electronic, with no zero-point energy unless they say so. The slab is Ta48N48, with its lowest 56 atoms held, in a cell of 1.12 nm² by 27.5 Å, with a dipole correction. Its k-mesh is 2×2 shifted for structures and 3×3 shifted for energies, which are extrapolated from a Gaussian smearing of 0.2 eV. Each energy had a search for lower electronic states. rev-vdW-DF2's also tested for a magnet, and the other methods have spin only where it found one. Wavenumbers are with the slab held still, so by the reduced mass the stretch of a bond to one of its atoms is too low, by up to about half where that atom is much the lighter. Reactants and products are each at their lowest found, and apart, from runs that aren't among those timed here. Atoms count as bonded within 1.22 times the sum of their covalent radii plus 0.1 Å, and hollows of different stacking aren't told apart.", "search": "The learned potential PET-MAD began 18 scans and 40 guesses with the bonds half made, and refined the lowest, which it also tried at 24 other places. Another learned potential climbed from 32 copies of the lowest tops. DFT tried 3 of the lowest paths, and a lower one may exist. Moves between sites and conformers are taken to be faster than the step. One calculator jumped between all these structures, which is the likely cause of any warning on its trajectory's energy.", "known_errors": ["Against 15 barriers of small molecules on Ru, Rh, Ir and NiAl, derived from measurements (three are those of functionals that match molecular beams, one of them RPBE), the mean absolute error was 0.41 eV (46% of the mean size) in rev-vdW-DF2, 0.50 (55%) in r²SCAN+rVV10, 0.35 (39%) in optB88-vdW and 0.16 (18%) in RPBE. On average rev-vdW-DF2 put the 7 from the gas 0.56 eV (77%) too low, the 5 splittings on the surface 0.29 eV (31%) too low and the 3 recombinations 0.28 eV (22%) too high. In rev-vdW-DF2, 29 differences between them of over 0.2 eV (0.87 on average) were 58% off, and 86% had the right sign. So rev-vdW-DF2 missed our pass mark (0.2 eV and 25%, with differences under 50% off and 85% right in sign). RPBE met it. Trends between faces are barely tested. No measured case had a halogen, a precursor or a large ligand, or was on Mo or a silicide.", "In all 26 whole reactions that were checked against tabulated enthalpies (of metal halides, carbonyls and RuO₄), all four methods put the way from the gaseous precursor to the film too far uphill, by a mean 1.6 to 1.9 eV a molecule (47% to 57% of the mean size). Their spread doesn't show this error, and how it's shared among the steps is unknown.", "A random 162 steps were searched again on PET-MAD alone, about three times as hard and from another seed. In rev-vdW-DF2 its top was over 0.1 eV lower (about 14% of a typical barrier) in 24, and that much higher in 11. Only 10 of the lower ones were converged saddles that lead to the products, and those were at most 0.5 eV lower.", "As a test of the program alone, VASP made r²SCAN+rVV10 single points on the same structures for 1099 steps of smaller fragments without spin. Its barriers differed from our DFT code's by a mean 0.004 eV (0.6% of their mean size), and by at most 0.03."], "outcome": "The top is a saddle that was converged on DFT's forces, with a negative curvature along its mode. DFT relaxations from its two sides gave the structures before and after it. Those could stop at 0.05 eV/Å, so either may be a shelf and no true minimum.", "top_above_the_reactants_eV": {"rev-vdW-DF2": 0.65, "r²SCAN+rVV10": 0.74, "optB88-vdW": 0.67, "RPBE": 0.57, "range": "0.17 eV, 26% of their mean size (0.09 eV without RPBE)"}, "reaction_energy_eV": {"rev-vdW-DF2": -0.34, "r²SCAN+rVV10": -0.33, "optB88-vdW": -0.34, "RPBE": -0.23, "range": "0.11 eV, 35% of their mean size (0.01 eV without RPBE)", "signs": "agree"}, "rates": {"about": "By transition-state theory, at kT/h over the highest in free energy of the top and the two sides, with no tunnelling, diffusion or count of equivalent paths. Where two fragments meet, a constant is per site, and is to be multiplied by both coverages. The adsorbate's atoms vibrate harmonically on a rigid slab, with imaginary modes and those under 50 cm⁻¹ raised to that, which understates the entropy of what is loosely bound.", "°C": [200, 300, 400], "forward": {"rev-vdW-DF2_zero_point_change_to_the_top_eV": -0.01, "rev-vdW-DF2_prefactor_over_the_top_at_300_°C_per_s": "3.3e+12", "log10_rate_constant_per_s": {"rev-vdW-DF2": [5.7, 6.9, 7.7], "r²SCAN+rVV10": [4.8, 6.1, 7.1], "optB88-vdW": [5.5, 6.7, 7.6], "RPBE": [6.6, 7.6, 8.4], "range": [1.8, 1.5, 1.3], "range_without_RPBE": [0.9, 0.8, 0.6]}}, "backward": {"rev-vdW-DF2_zero_point_change_to_the_top_eV": 0.0, "rev-vdW-DF2_prefactor_over_the_top_at_300_°C_per_s": "5.2e+12", "log10_rate_constant_per_s": {"rev-vdW-DF2": [2.1, 3.9, 5.2], "r²SCAN+rVV10": [1.3, 3.3, 4.7], "optB88-vdW": [1.9, 3.8, 5.1], "RPBE": [4.2, 5.7, 6.7], "range": [2.9, 2.4, 2.0], "range_without_RPBE": [0.8, 0.6, 0.5]}}}, "in_rev-vdW-DF2": {"apart": {"Ta(N(CH3)2)2(NH2)*": "Ta to 1 N and 4 Ta; N to 1 Ta (×2)", "Ta(N(CH3)2)(NH2)*": "Ta to 1 N and 4 Ta; N to 1 Ta (×2)", "N(CH3)2*": "N to 1 Ta"}, "along_the_path": {"before": {"eV_against_the_top_on_the_structures_mesh": -0.13, "parting_Ta1–N15_Å": 2.3, "bonded": "Ta to 2 N and 5 Ta; N to 1 Ta (×2)"}, "top": {"eV_against_the_top_on_the_structures_mesh": 0.0, "parting_Ta1–N15_Å": 2.8, "bonded": "Ta to 2 N and 5 Ta; N to 1 Ta (×2)"}, "after": {"eV_against_the_top_on_the_structures_mesh": -0.7, "parting_Ta1–N15_Å": 4.34, "bonded": "Ta to 2 N and 4 Ta; N to 1 Ta (×2)"}}, "at_the_top": {"bonds_to_the_slab_Å": {"Ta1–N(s)": [2.0, 2.24], "Ta1–Ta(s)": [2.72, 3.32, 3.33, 3.45, 3.6], "N15–Ta(s)": [2.15], "N20–Ta(s)": [2.21]}, "own_bonds_Å": {"Ta1–N6": 2.02, "C2–N6": 1.45, "N6–C7": 1.46, "C11–N15": 1.47, "N15–C16": 1.47, "Ta1–N20": 2.21}, "bader_charge_e": 0.26, "bader_charges_e": {"Ta1": 1.9, "C2": 0.35, "N6": -1.13, "C7": 0.33, "C11": 0.3, "N15": -1.15, "C16": 0.3, "N20": -1.29}, "work_function_eV": {"clean": 4.28, "with_it": 3.32}, "d_band_centre_of_the_bonded_atoms_when_clean_eV": 0.92, "largest_move_of_a_slab_atom_Å": 0.23, "wavenumbers_cm-1": "125i 56 68 80 94 108 126 145 146 167 200 202 220 241 243 279 292 300 310 337 402 449 500 523 586 776 791 894 937 1016 1034 1056 1070 1097 1111 1113 1127 1192 1229 1372 1381 1393 1406 1412 1417 1424 1428 1434 1438 1451 1457 1488 2859 2861 2865 2874 2894 2901 2918 2923 2937 2975 2987 3028 3306 3391", "structure_Å": "Ta1 0.00 0.00 1.11; C2 -1.13 -2.00 3.28; H3 -1.44 -2.55 2.38; H4 -0.49 -2.68 3.89; H5 -2.03 -1.77 3.88; N6 -0.40 -0.80 2.92; C7 0.12 -0.14 4.11; H8 0.85 -0.78 4.65; H9 -0.69 0.11 4.82; H10 0.63 0.80 3.85; C11 -3.09 0.95 2.27; H12 -3.27 0.07 1.62; H13 -4.05 1.48 2.39; H14 -2.77 0.58 3.26; N15 -2.06 1.82 1.68; C16 -1.67 2.83 2.68; H17 -0.84 3.43 2.30; H18 -1.39 2.34 3.63; H19 -2.52 3.51 2.90; N20 2.14 0.33 1.59; H21 2.46 1.26 1.86; H22 2.46 -0.33 2.30; Ta(s) -1.15 -0.13 -1.35; Ta(s) 0.82 -2.72 -0.85; Ta(s) 0.86 2.48 -0.92; N(s) 0.87 0.45 -0.90; Ta(s) 2.95 -0.12 -0.42; Ta(s) -2.24 2.40 -0.39; N(s) -0.68 -1.63 0.17"}}, "run_times": ["a search for a fragment's poses with the learned potential PET-MAD (118 atoms): 1,163 s on 16 vCPUs (Intel Xeon).", "a search for a step's saddles with the learned potential PET-MAD (118 atoms): 1,529 s on 16 vCPUs (Intel Xeon).", "rev-vdW-DF2 search for a saddle and its ends in our DFT code, with the learned potential PET-MAD choosing the steps, 2 runs (118 atoms): 1,271 to 4,966 s each on 16 vCPUs (AMD EPYC, Intel Xeon).", "rev-vdW-DF2 relaxation of a slab in our DFT code (96 atoms): 72 s on 16 vCPUs (AMD EPYC).", "rev-vdW-DF2 single point on a slab in our DFT code, with a search for lower electronic states, 3 runs (96 to 118 atoms): 88 to 1,424 s each on 16 vCPUs (AMD EPYC, Intel Xeon).", "r²SCAN+rVV10 single point on a slab in our DFT code, with a search for lower electronic states, 2 runs (96 to 118 atoms): 280 to 937 s each on 16 vCPUs (AMD EPYC, Intel Xeon).", "optB88-vdW single point on a slab in our DFT code, with a search for lower electronic states, 2 runs (96 to 118 atoms): 101 to 127 s each on 16 vCPUs (AMD EPYC, Intel Xeon).", "RPBE single point on a slab in our DFT code, with a search for lower electronic states, 2 runs (96 to 118 atoms): 103 to 128 s each on 16 vCPUs (AMD EPYC, Intel Xeon).", "searches for saddles and their ends with a learned potential, and not DFT (118 atoms): 40 s on one shared H100.", "rev-vdW-DF2 force constants of an adsorbate by finite differences in our DFT code, 4 runs (118 atoms): 713 to 2,830 s each on 16 vCPUs (AMD EPYC, Intel Xeon)."]}